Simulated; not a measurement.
{"formula": "YCr2Si2C", "space_group": "P4/mmm", "property": "altermagnetism and spin splitting", "method": {"name": "r²SCAN", "program": "dft", "known_error": "Its classing of a given order agreed with a second analysis for all 137 antiferromagnets in our tests, so it is as sure as the calculated order and structure."}, "notes": ["The remaining notes are on the crystal's structure and ground state.", "r²SCAN puts the magnetic metals Cr, Fe and Co too low in energy beside many of their compounds, so one that has been made can seem unstable, most of all where that element is among its competing phases.", "r²SCAN can give a metal moments that are too large, or that the real one lacks, and can choose the wrong order."], "structure": {"cell": {"a": 3.949, "c": 5.343}, "sites": [["Y", "1a", 0, 0, 0], ["Cr", "2e", 0, 0.5, 0.5], ["Si", "2h", 0.5, 0.5, 0.2229], ["C", "1b", 0, 0, 0.5]], "relaxed_in": "r²SCAN", "starting_structure": "a calculated one from the Materials Project"}, "values": {"is_altermagnet": false, "largest_spin_moment_within_a_sphere_μB": 1.35, "best_other_order_less_best_altermagnet_meV_per_magnetic_atom": -186}, "ground_state": {"method": "r²SCAN", "program": "dft", "energy_above_hull_meV_per_atom": 21, "magnetic_order": "antiferromagnetic"}, "notes_on_the_results": {"notes": ["In the calculated order, spins are parallel out to 3.95 Å, and opposed in all of the Cr–Cr pairs at 5.34 Å and in none at 5.58 Å. The real crystal's pattern can be another.", "It isn't an altermagnet, since a translation takes one spin's atoms to the other's, which makes the two spins' bands the same at every k-point. Of the orders that were searched, the best altermagnet lies 186 meV per Cr higher. That compares the best order of each sort on the structure and k-points of the search's rougher runs, and so leaves out what each gains by relaxing."]}}